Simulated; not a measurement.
{"formula": "Ti9ZnIn2", "space_group": "P4/mmm", "property": "a calculation that gave no result", "of": {"calculation": "the spins' linear response", "settings": {"transition": "Curie", "functional": "r2SCAN"}}, "method": {"name": "the spins' linear response, for the crystal as relaxed in r²SCAN", "program": "dft"}, "notes": ["The remaining notes are on the crystal's structure and ground state.", "r²SCAN can give a metal moments that are too large, or that the real one lacks, and can choose the wrong order."], "structure": {"cell": {"a": 4.17, "c": 12.421}, "sites": [["Ti", "1a", 0, 0, 0], ["Ti", "2e", 0, 0.5, 0.5], ["Ti", "2g", 0, 0, 0.3269], ["Ti", "4i", 0, 0.5, 0.1563], ["Zn", "1c", 0.5, 0.5, 0], ["In", "2h", 0.5, 0.5, 0.3287]], "relaxed_in": "r²SCAN", "starting_structure": "a calculated one from the Alexandria database"}, "ground_state": {"method": "r²SCAN", "program": "dft", "energy_above_hull_meV_per_atom": 18, "magnetic_order": "ferromagnetic"}, "notes_on_the_results": {"notes": ["The calculation in r²SCAN gave no ordering temperature. The order doesn't hold on the finer mesh, since some of its spins turn over, so there are no values."]}, "run_times": {"this_calculation": ["r²SCAN single point (12 atoms, 100 k-points, spin-polarised, light settings): 15 s on 4 vCPUs (AMD EPYC).", "r²SCAN single point with exchange couplings (12 atoms, 432 k-points, spin-polarised): 45 min on 16 vCPUs (AMD EPYC).", "Together these used 12 vCPU-hours."]}}